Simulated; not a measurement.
{"formula": "C14H18O12S2Zn", "space_group": "P-1", "property": "lattice thermal conductivity", "of": {"temperature_K": 300}, "method": {"name": "the phonons' Boltzmann equation with three-phonon, four-phonon and isotope scattering, and wave-like tunnelling between branches, on forces from r²SCAN+rVV10", "program": "The DFT code, phono3py 4.13 and FourPhonon 1.3, with our own scripts for the force constants", "known_error": "In our tests near 300 K, some in PBEsol, crystals that were too anharmonic for this method or had imaginary modes came out at 0.3 to 4 times the measured value."}, "notes": ["An element's sites are numbered in the order in which the structure lists them.", "Wavevectors q are in the reciprocal axes of the conventional cell.", "The remaining notes are on the crystal's structure and ground state.", "The gap in r²SCAN+rVV10 is typically 20 to 30% too narrow, by our tests."], "caution": "Some of these results are doubtful; see the notes after them.", "structure": {"cell": {"a": 5.356, "b": 6.85, "c": 11.995, "alpha": 90.8, "beta": 95.89, "gamma": 101.68}, "sites": [["Zn", "1a", 0, 0, 0], ["H", "2i", 0.0357, 0.6597, 0.9028], ["H", "2i", 0.0954, 0.0227, 0.676], ["H", "2i", 0.0988, 0.6086, 0.4556], ["H", "2i", 0.1062, 0.7087, 0.2578], ["H", "2i", 0.1036, 0.133, 0.478], ["H", "2i", 0.1682, 0.2636, 0.18], ["H", "2i", 0.3015, 0.3962, 0.8868], ["H", "2i", 0.3098, 0.5836, 0.7393], ["H", "2i", 0.4776, 0.6091, 0.9079], ["C", "2i", 0.2705, 0.1048, 0.6466], ["C", "2i", 0.2751, 0.689, 0.4275], ["C", "2i", 0.2779, 0.7441, 0.3166], ["C", "2i", 0.2745, 0.1629, 0.5368], ["C", "2i", 0.4925, 0.3025, 0.3772], ["C", "2i", 0.4984, 0.7386, 0.5017], ["C", "2i", 0.4958, 0.1514, 0.7191], ["O", "2i", 0.1035, 0.2669, 0.1004], ["O", "2i", 0.2495, 0.8496, 0.0862], ["O", "2i", 0.2882, 0.6069, 0.6561], ["O", "2i", 0.2837, 0.1481, 0.9024], ["O", "2i", 0.2936, 0.2506, 0.314], ["O", "2i", 0.3125, 0.5397, 0.8717], ["S", "2i", 0.4889, 0.0512, 0.8567]], "relaxed_in": "r²SCAN+rVV10", "starting_structure": "a measured one from the Crystallography Open Database"}, "values": {"conductivity_W_per_m_K": null}, "ground_state": {"method": "r²SCAN+rVV10", "program": "dft", "energy_above_hull_meV_per_atom": 162, "magnetic_order": "none"}, "notes_on_the_results": {"notes": ["The conductivity isn't settled, since at 300 K the calculated widths of its phonons are on average 32.6% of their frequencies, counting none as over 100%, and we trust this perturbation theory only up to 8%. Without four-phonon scattering, whose calculated rates are unsure once they are so high, the mean width would be 9.1%. The fitted force constants give no imaginary phonon.", "Much of the heat would pass by tunnelling between modes, which this method overestimates in a crystal of weakly bound layers, chains or molecules. The solution itself came to 1.89 W/(m K), as a mean over directions. That and the figures below may be far off, and count as no values. In our tests, crystals that were too anharmonic mostly came out at 0.4 to 0.9 times their measured conductivities, but CuI at 4 times. The force constants were fitted to the forces in 142 randomly displaced supercells, with Born charges found by perturbation theory with r²SCAN.", "By direction, the solution came to 2.40 W/(m K) along a, 0.98 along b and 2.02 along c, and its principal values are 0.85, 1.91 and 2.91. The lowest lies 20° from b. The lowest isn't settled, since much of it is tunnelling between modes, which this method overestimates across weakly bound layers or chains. The middle principal value, 1.91, may be too high, since 85% of it is tunnelling between modes, which this method overestimates across weakly bound chains or molecules.", "The heat capacity is 1.99 MJ/(m³ K). In displacements as large as classical thermal motion's, the cubic forces are 14% of the harmonic ones. The strongest bonds set that figure, which says little of a loosely held atom. Over all the modes, most of which carry little heat, the phonons' widths are on average 32.6% of their frequencies, and would be 9.1% without four-phonon scattering. Four-phonon collisions make 44% of the scattering of those that carry the heat.", "Half of the heat is carried by phonons below 42 cm⁻¹, and nine tenths below 236, in a spectrum that reaches 3688 and whose widest gap runs from 1694 to 2877. Half is carried by free paths of over 3.0 nm, in modes that hold 0.46% of the heat capacity. Half is carried by phonons that are faster than 2.4 km/s, and half by those that live longer than 0.89 ps. These medians follow whichever modes still carry the heat, so more scattering can raise them.", "By frequency, in steps of 50 cm⁻¹ from zero, the shares of the heat are 53, 22, 6, 5, 5, 3 and 3%, with 3% above 350. By branch, counted from the lowest at each wavevector, the first 6 carry 24, 23, 11, 3, 7 and 2%, and the other 135 together 29%.", "These are the 8 modes with the largest shares of the heat on this mesh of 105 wavevectors, each with its number of equivalent wavevectors, its frequency, speed and lifetime, and their joint share: branch 1 at q = (0, 0, 1/3), ×2, 15 cm⁻¹, 2.5 km/s, 13 ps, 12.0%; branch 3 at q = (0, 1/5, 0), ×2, 40 cm⁻¹, 3.7 km/s, 2.5 ps, 5.5%; branch 2 at q = (0, 1/5, 0), ×2, 22 cm⁻¹, 2.5 km/s, 5.4 ps, 5.5%; branch 2 at q = (1/7, 0, 0), ×2, 26 cm⁻¹, 3.2 km/s, 3.5 ps, 4.9%; branch 5 at q = (0, 0, 1/3), ×2, 65 cm⁻¹, 5.1 km/s, 1.0 ps, 4.2%; branch 1 at q = (0, 1/5, 0), ×2, 16 cm⁻¹, 2.3 km/s, 4.3 ps, 3.6%; branch 1 at q = (1/7, −1/5, 0), ×2, 25 cm⁻¹, 5.4 km/s, 0.65 ps, 2.8%; branch 2 at q = (0, 1/5, 1/3), ×2, 42 cm⁻¹, 2.9 km/s, 2.3 ps, 2.5%. The modes nearest Γ also stand for the longer waves that the mesh misses, so their shares, and those of the lowest frequencies, depend on the mesh. The four-phonon rates are sampled at random, so the lifetime and share of a mode that is scattered mostly that way can be far off.", "It would be 18% higher without four-phonon scattering, the same with one isotope of each element, and the same by relaxation times, which treat every collision as resisting the flow. Tunnelling between modes gives 88% of it, or 1.7 W/(m K), which is left out of the shares of the heat above. Our own correction for the longest sound waves, which phono3py's mesh samples poorly, gives 3% of the conductivity. In grains of 100 nm, whose walls scatter every phonon, it is 1.87 W/(m K), or 99% as much. That includes 1.7 W/(m K) of tunnelling, which was calculated again with the walls' scattering added to the modes' widths. Of the heat in those grains, tunnelling aside, half is carried below 50 cm⁻¹ and nine tenths below 245, and the lowest three branches carry 55%. Tunnelling isn't calculated again for the mean values without four-phonon scattering and with one isotope of each element, but is held at 1.7 W/(m K).", "By the fitted force constants, the lowest optical mode at Γ is 54 cm⁻¹, with 48% of its kinetic energy on O (12% on O5 and 11% on O3), 27% on C and 14% on Zn; and the lowest mode of the waves that double the cell, at q = (1/2, 1/2, 1/2), is 16 cm⁻¹, with 67% of its kinetic energy on O (25% on O6 and 22% on O1), 12% on S, 11% on C and 10% on H. Under 40 cm⁻¹ the fit can be off by tens of cm⁻¹, and can hide a weak instability. A mode can be low because its atoms are heavy, so these shares needn't show which atom is held most loosely.", "At 300 K its phonons are strongly damped. Heat then also shifts their frequencies, which is left out, and can change the value by a third or more. The widths and the four-phonon share may be too high, and the conductivity too low, since the crystal has stiff bonds, with phonons up to 3688 cm⁻¹, and where such bonds swing, as in a molecular ion, this method can overstate four-phonon scattering. Hydrogen's zero-point motion is large, and its effect on the force constants is left out. In our test, r²SCAN gave LiH 1.5 times its measured conductivity, and NaH 3 times a pressed pellet's.", "Its harmonic spectrum, by frozen waves, leaves it unsettled whether any mode is imaginary. The lowest came out at 15i cm⁻¹ at q = (1/2, 1/2, 1/2).", "The remaining notes are on the crystal's structure and ground state.", "Its volume ends 5% smaller than in the measured structure from which it began. The calculation leaves out thermal and zero-point expansion."]}, "run_times": {"this_property": ["Drawing of randomly displaced supercells: 12 s on 4 vCPUs (AMD EPYC).", "r²SCAN+rVV10 single point, 146 runs: from 5 s (141 atoms, 2 k-points) to 36 s (235 atoms, 2 k-points) on 16 vCPUs, summing to 29 min.", "r²SCAN DFPT permittivity and Born charges with their ground state (47 atoms, 40 k-points, further k-points of its own for the field's response): 48 s on 16 vCPUs (Intel Xeon).", "phono3py and FourPhonon, phonon Boltzmann transport with three-phonon scattering and randomly sampled four-phonon processes, after a fit of force constants to given forces (47 atoms, 105 three-phonon q-points): 84 min on 16 vCPUs (Intel Xeon).", "Together these used 31 vCPU-hours."]}}